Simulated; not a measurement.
{"formula": "LaVSe3", "space_group": "Pnma", "property": "electric field gradients and quadrupole couplings", "method": {"name": "r²SCAN", "program": "dft", "known_error": "In our tests on 74 crystals, none a known magnet or with a U, 83 quadrupole couplings lay typically 10% from the measured ones, but small ones can be far off, and in four salts with nearly degenerate d orbitals Fe's Mössbauer splittings were mostly 1.6 to 3 times too large."}, "notes": ["The gradients are for atoms at rest. Vzz is the tensor's principal value of largest size. A coupling is the size of eQVzz/h, for the isotope's tabulated quadrupole moment Q (Stone, IAEA, INDC(NDS)-0833, 2021). A site's number counts its element's sites in the structure's order.", "The gradients are those of the magnetic state, whose order, uneven filling of the orbitals or slight distortion can give a site a gradient or an asymmetry that the structure's symmetry forbids. Where it makes a site's atoms differ, the largest is given. An NQR line leaves out the hyperfine field of that order, which would split it.", "The remaining notes are on the crystal's structure and ground state.", "r²SCAN can choose the wrong magnetic order, or give one to a crystal that really has none."], "caution": "Some of these results are doubtful; see the notes after them.", "values": {"sites": {"La": {"Vzz_1e21_V_per_m2": -1.77, "asymmetry": 0.27, "isotope": "139La", "quadrupole_coupling_size_MHz": 8.81, "highest_NQR_line_MHz": 1.87}, "V": {"Vzz_1e21_V_per_m2": 1.55, "asymmetry": 0.83, "Vzz_axis": "at 21° to its shortest bond (to Se)", "isotope": "51V", "quadrupole_coupling_size_MHz": 1.95, "highest_NQR_line_MHz": 0.387}, "Se1": {"Vzz_1e21_V_per_m2": -5.86, "asymmetry": 0.19}, "Se2": {"Vzz_1e21_V_per_m2": -8.96, "asymmetry": 0.45}, "Se3": {"Vzz_1e21_V_per_m2": -5.48, "asymmetry": 0.01}}}, "structure": {"cell": {"a": 8.188, "b": 3.991, "c": 13.957}, "sites": [["La", "4c", 0.0847, 0.25, 0.1682], ["V", "4c", 0.361, 0.25, 0.9557], ["Se", "4c", 0.2022, 0.25, 0.7919], ["Se", "4c", 0.3336, 0.25, 0.5049], ["Se", "4c", 0.477, 0.25, 0.1149]], "relaxed_in": "r²SCAN", "starting_structure": "a calculated one from the Open Quantum Materials Database"}, "ground_state": {"method": "r²SCAN", "program": "dft", "energy_above_hull_meV_per_atom": 11, "magnetic_order": "ferromagnetic", "kind_of_order_is_decided_in_this_method": false}, "notes_on_the_results": {"notes": ["By Löwdin's projections, V's d orbitals hold 3.71 electrons, and dxy + dx²−y² − (dxz + dyz)/2 − dz² is +0.16, with z along the axis of Vzz. These counts move charge from anions to cations, so they compare only between sites with like neighbours, and to about 0.03 electron. A positive imbalance makes Vzz more positive, but uneven p orbitals, which aren't counted, often outweigh it.", "Where the asymmetry is near 1, Vzz's sign and axis say little.", "The remaining notes are on the crystal's structure and ground state.", "The magnetic order is undecided, since the lowest states are too close to rank with confidence.", "The gap depends on the order: in r²SCAN and on the same k-points, another state, with opposed spins and no net moment, has a gap that is 0.28 eV wider.", "Calculated moments can open a gap as narrow as this crystal's in one that is really a metal, as r²SCAN's do in TaSe₂, though a real gap may also be wider."]}, "run_times": {"this_property": ["r²SCAN single point with electric field gradients (20 atoms, 84 k-points, spin-polarised): 44 s on 16 vCPUs (AMD EPYC).", "r²SCAN single point (20 atoms, 84 k-points, spin-polarised): 54 s on 16 vCPUs (AMD EPYC).", "Together these used 26 vCPU-minutes."]}}